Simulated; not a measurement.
{"formula": "C14H11DyN2O11", "space_group": "P-1", "property": "relaxed structure and formation energy", "method": {"name": "r²SCAN+rVV10", "program": "our DFT code", "known_error": "On molecular and organic crystals with hydrogen in our tests, none with a Hubbard U, it put 14 formation energies 0.1 eV per atom below their measured enthalpies, and made volumes 5% too small, on average. Its competing phases and elements may have used any of our builds. Put on one zero, their energies agreed within 0.13 meV per atom in nine of ten, but about one magnetic run in fifty ended in another state."}, "notes": ["The hull is built from a list of measured and predicted phases of these elements, in the same method. Most of those were relaxed by a learned potential and then loosely by DFT, which in a few left the potential's cell as it was.", "The formation energy leaves out zero-point energy, which matters with so much hydrogen.", "An organic compound can lie far above the hull and still keep, since its bonds change only over high barriers.", "The groups are judged by their atoms' distances, and leave out bonds to metals.", "A label such as N1 counts that element's sites, in the structure's order.", "Our list of phases has no other structure of this formula, so none was compared.", "Dy is calculated as trivalent, with its 4f electrons held in the core, so their moment and levels are left out. Its PAW file is pslibrary's, regenerated with an added f projector that was set by agreement with VASP.", "Holding 4f in the core leaves false steps in formation energy from one lanthanide to the next. In our tests against measurement, and relative to La₂O₃, the sesquioxides in plain r²SCAN are bound too weakly by 0.4 eV for each Pr, 0.25 for Nd and 0.1 for Sm, and too strongly by up to 0.1 for Tb to Er and 0.2 for Tm. Gd's and Lu's, with 4f in the valence, are 0.15 and 0.2 too weak on that scale. The steps are smaller in alloys. The energy above the hull mostly cancels these steps. A frozen 4f shell overstates the lanthanides' contraction. In our r²SCAN tests against measured cells, insulators' volumes were typically 2% too large with Pr or Nd and 1 to 2% too small with Dy to Tm, against 0.5% too large with Y, La or Lu.", "The gap in r²SCAN+rVV10 is usually too narrow, but the 4f levels that are left out, above all Pr's and Tb's, can really lie inside a wide gap, and make the real one narrower still."], "values": {"formation_energy_eV_per_atom": -0.823, "energy_above_hull_meV_per_atom": 159, "band_gap_eV": 3.01, "gap_is_direct": false, "least_direct_gap_eV": 3.03, "density_g_per_cm3": 2.41, "volume_Å3_per_atom": 9.64, "magnetic_order_without_4f_moments": "none", "covalent_groups_of_non_metals_per_formula_unit": {"C14H5N2O8": 1, "H2O": 3}, "dimensions_of_bonding": 1, "is_polar": false, "nearest_neighbours_Å": {"H–O": 0.97, "H–C": 1.08, "C–O": 1.22, "N–C": 1.33, "C–C": 1.38, "Dy–O": 2.34}, "neighbours": {"N1 and N2": "2 C at 1.33 to 1.34 Å (121° apart) and 1 Dy at 2.50 to 2.53 Å", "H1, H2, H3 and H4": "1 C at 1.08 Å", "H5, H6, H7 and H9": "1 O at 0.97 to 0.98 Å, facing 1 O at 1.79 to 1.89 Å (O–H···O 142 to 175°)", "H8": "1 O at 1.04 Å, facing 1 O at 1.50 Å (O–H···O 176°)", "H10 and H11": "1 O at 0.99 to 1.00 Å, facing 1 O at 1.66 to 1.73 Å (O–H···O 165 to 173°)", "Dy": "7 O at 2.34 to 2.47 Å and 2 N at 2.50 and 2.53 Å", "C1, C4, C7 and C10": "1 N at 1.33 to 1.34 Å and 2 C at 1.39 to 1.51 Å", "C2, C3, C6 and C9": "1 H at 1.08 Å and 2 C at 1.38 to 1.39 Å (C–C–C 117 to 120°)", "C5 and C8": "3 C at 1.39 to 1.50 Å", "C11, C12, C13 and C14": "2 O at 1.22 to 1.31 Å (124 to 126° apart) and 1 C at 1.49 to 1.51 Å", "O1, O3 and O9": "1 C at 1.22 to 1.24 Å", "O2, O7 and O8": "1 C at 1.25 to 1.27 Å and 1 Dy at 2.34 to 2.39 Å", "O4 and O6": "2 H at 0.97 to 0.98 Å (101 to 109° apart) and 1 Dy at 2.38 to 2.42 Å", "O5": "1 H at 1.04 Å and 1 C at 1.31 Å", "O10": "1 C at 1.29 Å and 2 Dy at 2.35 and 2.47 Å", "O11": "2 H at 0.99 and 1.00 Å (108° apart)"}, "shortest_distances_of_other_pairs_Å": {"Dy–Dy": 3.85}, "lowest_mixture_of_other_formulas": [{"formula": "NH4HCO3", "space_group": "Pccn", "share_of_atoms": 0.513, "formation_energy_eV_per_atom": -0.965, "structure_is_from": "the Materials Project"}, {"formula": "C", "share_of_atoms": 0.269}, {"formula": "Dy2(CO3)3", "space_group": "I2_13", "share_of_atoms": 0.179, "formation_energy_eV_per_atom": -2.484, "structure_is_by_analogy": true}, {"formula": "H2O", "space_group": "R-3", "share_of_atoms": 0.038, "formation_energy_eV_per_atom": -1.067, "structure_is_from": "the Materials Project"}], "energy_above_that_mixture_meV_per_atom": 159}, "structure": {"cell": {"a": 9.124, "b": 9.067, "c": 9.133, "alpha": 87.92, "beta": 86.56, "gamma": 86.32}, "sites": [["N", "2i", 0.1236, 0.3664, 0.2707], ["N", "2i", 0.1685, 0.6238, 0.1493], ["H", "2i", 0.023, 0.9403, 0.5872], ["H", "2i", 0.1033, 0.038, 0.8142], ["H", "2i", 0.1561, 0.9898, 0.0784], ["H", "2i", 0.25, 0.8029, 0.6745], ["H", "2i", 0.3019, 0.1937, 0.9459], ["H", "2i", 0.3289, 0.4874, 0.4639], ["H", "2i", 0.3969, 0.1234, 0.0628], ["H", "2i", 0.4081, 0.18, 0.6705], ["H", "2i", 0.3959, 0.6357, 0.4027], ["H", "2i", 0.3907, 0.8996, 0.4367], ["H", "2i", 0.5068, 0.8056, 0.5334], ["Dy", "2i", 0.3686, 0.4175, 0.1492], ["C", "2i", -0.0013, 0.5511, 0.7595], ["C", "2i", 0.0182, 0.8321, 0.6399], ["C", "2i", 0.0252, 0.1324, 0.8263], ["C", "2i", 0.0309, 0.6054, 0.2018], ["C", "2i", 0.0689, 0.271, 0.7785], ["C", "2i", 0.1162, 0.8837, 0.1143], ["C", "2i", 0.1153, 0.2304, 0.3297], ["C", "2i", 0.1363, 0.6137, 0.7494], ["C", "2i", 0.144, 0.7549, 0.6856], ["C", "2i", 0.2103, 0.7576, 0.1063], ["C", "2i", 0.2137, 0.2777, 0.6952], ["C", "2i", 0.2598, 0.1511, 0.3653], ["C", "2i", 0.2724, 0.5463, 0.8166], ["C", "2i", 0.3647, 0.7642, 0.0397], ["O", "2i", 0.2323, 0.3631, 0.5905], ["O", "2i", 0.2547, 0.4536, 0.9211], ["O", "2i", 0.2553, 0.03, 0.4336], ["O", "2i", 0.3062, 0.1861, 0.052], ["O", "2i", 0.3138, 0.1783, 0.7401], ["O", "2i", 0.3576, 0.5429, 0.375], ["O", "2i", 0.3754, 0.217, 0.3254], ["O", "2i", 0.3926, 0.5945, 0.7688], ["O", "2i", 0.4001, 0.8789, 0.9743], ["O", "2i", 0.4475, 0.6442, 0.0525], ["O", "2i", 0.4622, 0.8117, 0.4371]], "relaxed_in": "r²SCAN+rVV10", "before_relaxation": {"source": "a measured one from the Crystallography Open Database", "space_group": "P-1", "cell": {"a": 9.219, "b": 9.229, "c": 9.413, "alpha": 87.17, "beta": 86.23, "gamma": 85.66}, "sites": [["N", "2i", 0.1232, 0.3659, 0.2689], ["N", "2i", 0.1666, 0.62, 0.1488], ["H", "2i", 0.0216, 0.9183, 0.5911], ["H", "2i", 0.0918, 0.0576, 0.8136], ["H", "2i", 0.1433, 0.9682, 0.088], ["H", "2i", 0.2307, 0.7971, 0.6773], ["H", "2i", 0.2965, 0.2131, 0.9643], ["H", "2i", 0.3307, 0.4857, 0.4389], ["H", "2i", 0.3666, 0.1197, 0.0589], ["H", "2i", 0.3893, 0.1919, 0.6877], ["H", "2i", 0.4074, 0.6033, 0.3948], ["H", "2i", 0.4186, 0.8864, 0.412], ["H", "2i", 0.4907, 0.8151, 0.5202], ["Dy", "2i", 0.3696, 0.4141, 0.1468], ["C", "2i", 0.0001, 0.5527, 0.762], ["C", "2i", 0.0169, 0.8296, 0.6419], ["C", "2i", 0.0263, 0.1389, 0.8225], ["C", "2i", 0.0291, 0.602, 0.2013], ["C", "2i", 0.0702, 0.2757, 0.7771], ["C", "2i", 0.1135, 0.8774, 0.1195], ["C", "2i", 0.1153, 0.2305, 0.3275], ["C", "2i", 0.135, 0.6156, 0.7531], ["C", "2i", 0.142, 0.7547, 0.6887], ["C", "2i", 0.2071, 0.7538, 0.1101], ["C", "2i", 0.213, 0.2835, 0.6928], ["C", "2i", 0.2601, 0.1514, 0.3625], ["C", "2i", 0.2718, 0.548, 0.8205], ["C", "2i", 0.3626, 0.762, 0.0507], ["O", "2i", 0.2297, 0.3685, 0.5915], ["O", "2i", 0.2537, 0.4549, 0.9219], ["O", "2i", 0.2561, 0.0334, 0.4301], ["O", "2i", 0.3026, 0.1873, 0.0493], ["O", "2i", 0.3131, 0.1842, 0.7365], ["O", "2i", 0.3597, 0.5371, 0.3695], ["O", "2i", 0.3743, 0.217, 0.3222], ["O", "2i", 0.3898, 0.5975, 0.7753], ["O", "2i", 0.4001, 0.878, 0.9977], ["O", "2i", 0.4447, 0.6414, 0.0547], ["O", "2i", 0.46, 0.8079, 0.4399]]}}, "measured": ["Measured at an unlisted temperature: a = 9.219 Å, b = 9.229 Å, c = 9.413 Å, α = 87.17°, β = 86.23° and γ = 85.66° (Inorganic Chemistry, 2012; COD 4328319). The relaxed volume is 5.5% smaller. In the measured cell, the relaxed fractional coordinates put every atom but H within 0.22 Å of its measured place, and every H within 0.36 Å. A measured place of H is often rough, above all where it was found with X-rays, which hardly see H and put it too near the atom that it is bonded to."], "notes_on_the_results": {"notes": ["DFT reaches this structure both by itself and after a learned potential has taken the relaxation's first steps. No distortion of lower symmetry was looked for, except any that an order of spins or orbitals brings, so the crystal may be unstable against one.", "Its volume ends 5% smaller than in the measured structure from which it began. The calculation leaves out thermal and zero-point expansion.", "Through its 2 N and 7 O, Dy shares an edge with 1 Dy. That count leaves out C.", "The strongest bonds, judged by their lengths, form chains and separate H₂O groups, and the shortest contact between those is H–O at 1.50 Å. Between atoms other than H it is O–O at 2.53 Å.", "The formation energy is relative to N₂ molecules, H₂ molecules, hcp Dy (taken without spin, though weak 5d moments would lower that metal by about 20 meV per atom in r²SCAN with 4f frozen), graphite and O₂ molecules.", "No moments survive from a start with parallel spins.", "The band gap is indirect, from the zone-boundary point k = (0.5, 0.5, 0.5) to the zone-boundary point k = (0, 0, 0.5). The least direct gap lies at a point near k = (0.03, 0.13, −0.4). Here k is in the reciprocal axes of the conventional cell."]}, "run_times": {"relaxation_and_ground_state": ["The learned potential PET-OMat, first guess at the structure, which DFT may not use (78 atoms): 62 s on 4 vCPUs (AMD EPYC).", "Our DFT code, r²SCAN+rVV10 single point, 2 runs (78 atoms, spin-polarised): 18 s (16 k-points) and 26 s (18 k-points) on 16 vCPUs (AMD EPYC).", "Our DFT code, r²SCAN+rVV10 relaxation, 4 runs (78 atoms): from 15 s (16 k-points, 2 steps) to 39 s (18 k-points, 12 steps) on 16 vCPUs (AMD EPYC), summing to 1.8 min.", "Our DFT code, r²SCAN+rVV10 single point with band energies, 3 runs (78 atoms, 16 k-points): from 19 s (bands at 15 k-points) to 59 s (bands at 96 k-points) on 16 vCPUs (AMD EPYC), summing to 1.9 min.", "Together these used 75 vCPU-minutes."]}}